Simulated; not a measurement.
{"material": "amorphous SiO₂/largely crystalline HfO₂ with an oxide layer of U", "family": "dipole layers between amorphous silica and largely crystalline hafnia", "design": {"dopant": "U", "codopant": null, "share": 50}, "added_cations_1e14_per_cm2": {"U": 7.26}, "method": "Learned potentials made this structure. NEP89 quenched the two films, and PET-MAD relaxed them, and then, with every mass set to 25 u, melted the middle of the stack at 5000 K, held it at 3200 K for 4.5 ps, cooled it to 1400 K in 9 ps and then to 100 K, and relaxed it. r²SCAN at 500 eV (PAW, Γ point, dipole correction) then relaxed it for up to 12 steps, towards 0.12 eV/Å. Atoms tagged 0 stayed where the potentials put them, and those tagged 2 moved as one body. The undoped stacks' and crystalline oxides' values were calculated beforehand in the DFT code, with the same PAW files. A threshold shift is the vacuum step of a blank, which is the same stack with a layer of HfO₂, less this stack's.", "check_against_measurements": "This method missed its check: for six elements, differences between mean shifts were 0.32 V off, where 0.25 was allowed and predicting no change gives 0.44. That supports a large change's direction, and not its size. The other quantities are unchecked. No measured shift was compared for U.", "limits": "There is no silicon channel, gate metal or fixed charge, and the layer was put at the interface by hand. The potentials have no explicit long-range electrostatics. PET-MAD's energies favour large dipoles more than r²SCAN's do, so it probably exaggerates differences between layers. The slab's free faces can set its gap. The melt's height is fixed by an assumed volume for each oxide, which the added thickness mostly repeats.", "note": "This is one small glass. Its step scatters from glass to glass by 0.6 to 1.2 V, depending on the layer, so only the mean of many is a prediction. A state's shares are as the DFT code divides it among the atoms, and another division would give other shares.", "zero_of_the_shifts": "The blank only adds HfO₂ to HfO₂, which should shift nothing, yet its vacuum step lies 0.26 ± 0.05 V from that of the stack with no layer, for an unknown cause. So the zero of these shifts is unsure by about that much, and those from the blank were mostly more negative than the measured ones.", "threshold_shift_of_all_cells_V": {"mean": -0.264, "standard_error": 0.067, "cells": 119, "mean_from_the_stack_with_no_layer": -0.005}, "r2SCAN": {"vacuum_step_hafnia_less_silica_eV": -1.315, "slab_gap_eV": 1.86, "highest_filled_state_shares": {"Si": 0.0, "O": 0.8, "Hf": 0.01, "U": 0.19}, "lowest_empty_state_shares": {"Si": 0.0, "O": 0.1, "Hf": 0.0, "U": 0.9}, "threshold_shift_V": -0.089, "largest_force_left_eV_per_angstrom": 0.263, "dopants": {"U": {"effective_coordination_number": 4.68, "oxygen_bond_angstrom": 2.032, "share_of_its_oxygens_on_Si": 0.21, "share_of_its_oxygens_on_Hf": 0.44}}, "Si_O_Si_bridges": 44, "oxygens_on_one_Si": 8, "O_O_bonds": 0}, "structure_from_the_learned_potentials": {"cell_angstrom": [10.5, 10.5, 31.0], "elements": "Si O Si O O Si Si O Si O O O O Si O Si O O O O Si O Si O O Si Si Si O O O O Si O O Si O O O Si O O O Si O Si O O O O O O O Si Si O O O O O O O Si Si Si O Si O O Si O O O Hf O O O Hf Hf O Hf O O O O O O O O O O Hf O O O Hf O O O Hf O O O O O Hf O O O Hf O Hf O Hf Hf O Hf O O O O O Hf Hf O Hf Hf O O O Hf O Hf Hf O O Hf O O O Hf O Hf Hf O O O O O O O O O O O U U O O U U O O U O O O O U O O U U O O O", "tags": "00001100011011111111101000011110101011010100110101001100111000000000110012211121221212212221111111212211222122122122121112221111221221122122211111111111111111111111111111111111", "positions_angstrom": [[4.75, 7.036, 8.83], [2.42, 5.132, 6.084], [0.911, 1.338, 6.349], [9.968, 1.146, 5.58], [6.96, 1.092, 9.983], [7.385, 5.718, 9.566], [4.015, 5.354, 6.461], [6.361, 6.863, 9.04], [9.177, 10.267, 6.013], [10.024, 8.1, 9.586], [4.465, 0.241, 9.42], [8.077, 5.046, 8.182], [0.203, 2.457, 12.332], [0.296, 0.522, 15.125], [6.538, 4.637, 10.485], [0.574, 9.229, 12.869], [4.652, 7.358, 14.218], [9.458, 4.688, 12.771], [2.922, 4.27, 10.385], [2.114, 8.95, 9.557], [1.61, 4.703, 9.571], [4.184, 5.686, 8.07], [3.652, 9.4, 10.072], [8.884, 2.545, 8.294], [4.571, 6.675, 5.673], [6.017, 2.934, 6.436], [1.333, 4.062, 6.677], [2.996, 3.888, 11.959], [6.787, 5.058, 13.092], [9.679, 4.584, 15.566], [8.11, 0.791, 12.334], [9.097, 10.41, 7.653], [0.238, 4.056, 12.078], [2.568, 8.235, 5.692], [2.803, 2.268, 12.186], [8.727, 3.839, 7.321], [4.106, 8.293, 18.339], [4.418, 4.52, 12.357], [7.56, 3.459, 6.232], [9.059, 7.977, 10.846], [10.188, 4.301, 6.684], [6.05, 2.594, 12.179], [1.618, 2.688, 5.843], [0.97, 7.788, 9.045], [1.524, 6.301, 9.292], [8.145, 0.318, 10.802], [4.386, 8.223, 7.769], [6.064, 9.363, 13.34], [6.209, 0.022, 7.688], [9.542, 0.75, 10.079], [0.701, 8.116, 7.511], [10.209, 9.089, 5.492], [0.285, 4.314, 10.444], [1.446, 1.483, 12.68], [6.171, 10.5, 6.058], [0.667, 1.459, 7.948], [8.358, 6.518, 10.623], [3.203, 8.657, 15.849], [3.737, 9.745, 11.682], [5.818, 1.536, 5.597], [7.659, 10.104, 5.483], [1.819, 3.884, 8.199], [4.148, 8.184, 6.147], [5.887, 1.155, 8.798], [1.2, 8.951, 6.206], [4.926, 4.071, 6.044], [9.696, 1.158, 8.539], [5.078, 9.391, 5.557], [7.494, 0.084, 14.999], [5.962, 4.197, 11.962], [1.77, 10.483, 6.218], [5.759, 2.565, 8.007], [8.396, 7.459, 13.925], [4.236, 2.551, 25.093], [0.236, 9.555, 23.505], [2.084, 6.023, 15.894], [1.424, 4.34, 21.824], [5.395, 9.655, 21.388], [6.902, 7.801, 23.99], [1.691, 4.586, 12.65], [4.239, 6.05, 25.092], [3.093, 0.802, 25.515], [7.25, 2.746, 14.72], [5.535, 7.8, 25.463], [4.29, 7.835, 10.159], [0.238, 6.053, 23.504], [5.487, 9.554, 23.506], [6.752, 0.74, 21.851], [0.284, 4.301, 25.46], [8.012, 2.551, 23.701], [8.015, 6.051, 23.7], [2.496, 4.582, 19.942], [9.419, 0.773, 21.462], [9.697, 1.594, 15.506], [1.391, 7.892, 21.787], [5.504, 5.934, 21.266], [6.595, 4.291, 21.928], [1.111, 9.826, 19.731], [8.343, 4.301, 25.512], [10.377, 6.14, 21.492], [5.484, 2.552, 23.506], [3.095, 7.802, 25.514], [9.076, 9.331, 19.722], [9.338, 4.397, 21.329], [0.233, 2.55, 23.502], [9.488, 2.55, 25.089], [3.092, 4.302, 25.517], [4.84, 5.489, 16.698], [5.534, 4.3, 25.462], [9.491, 9.55, 25.093], [2.905, 6.049, 18.386], [9.488, 6.05, 25.09], [0.286, 0.802, 25.462], [5.534, 2.565, 21.396], [1.651, 4.301, 23.989], [2.765, 9.552, 23.702], [2.64, 0.687, 20.205], [5.487, 6.051, 23.505], [7.172, 6.179, 15.692], [9.303, 7.744, 21.675], [7.987, 9.195, 10.773], [8.345, 0.803, 25.517], [4.238, 9.552, 25.091], [6.901, 0.801, 23.991], [6.191, 7.803, 21.744], [10.422, 9.41, 21.436], [8.092, 0.76, 19.957], [1.76, 2.552, 20.041], [2.762, 2.552, 23.704], [2.766, 6.05, 23.703], [7.93, 1.778, 16.48], [5.535, 0.803, 25.464], [1.651, 0.801, 23.988], [2.568, 7.738, 19.702], [6.301, 10.054, 19.582], [8.013, 9.552, 23.709], [1.653, 7.801, 23.988], [4.227, 1.05, 21.396], [8.344, 7.798, 25.516], [0.286, 7.803, 25.461], [6.901, 4.301, 23.988], [9.384, 2.534, 19.686], [5.121, 10.116, 17.948], [0.162, 2.57, 21.341], [10.251, 9.809, 14.147], [3.625, 6.347, 20.796], [1.952, 8.503, 13.353], [5.858, 8.741, 16.345], [1.377, 0.794, 21.917], [8.877, 0.675, 18.027], [6.642, 5.618, 19.634], [4.302, 3.917, 20.619], [1.55, 1.18, 14.286], [1.083, 0.042, 12.007], [0.788, 10.277, 16.495], [3.955, 9.072, 13.632], [8.096, 4.192, 19.428], [8.587, 8.866, 16.782], [7.883, 3.512, 17.506], [7.278, 8.298, 15.122], [0.617, 5.738, 17.317], [1.133, 7.959, 18.143], [3.606, 0.693, 18.485], [6.455, 1.075, 13.593], [6.204, 0.988, 17.064], [10.103, 8.196, 12.08], [9.349, 5.588, 18.79], [4.537, 0.656, 14.116], [3.877, 6.981, 16.507], [1.084, 6.123, 19.929], [6.816, 2.433, 19.841], [10.141, 9.38, 17.951], [8.23, 4.956, 14.482], [1.291, 4.159, 18.085], [10.13, 6.994, 16.458], [3.585, 9.26, 20.692]]}, "structure_after_r2SCAN": {"cell_angstrom": [10.5, 10.5, 31.0], "elements": "Si O Si O O Si Si O Si O O O O Si O Si O O O O Si O Si O O Si Si Si O O O O Si O O Si O O O Si O O O Si O Si O O O O O O O Si Si O O O O O O O Si Si Si O Si O O Si O O O Hf O O O Hf Hf O Hf O O O O O O O O O O Hf O O O Hf O O O Hf O O O O O Hf O O O Hf O Hf O Hf Hf O Hf O O O O O Hf Hf O Hf Hf O O O Hf O Hf Hf O O Hf O O O Hf O Hf Hf O O O O O O O O O O O U U O O U U O O U O O O O U O O U U O O O", "tags": "00001100011011111111101000011110101011010100110101001100111000000000110012211121221212212221111111212211222122122122121112221111221221122122211111111111111111111111111111111111", "positions_angstrom": [[4.75, 7.036, 8.83], [2.42, 5.132, 6.084], [0.911, 1.338, 6.349], [9.968, 1.146, 5.58], [6.963, 1.098, 9.974], [7.388, 5.723, 9.556], [4.015, 5.354, 6.461], [6.361, 6.863, 9.04], [9.177, 10.267, 6.013], [10.055, 8.099, 9.643], [4.469, 0.242, 9.428], [8.077, 5.046, 8.182], [0.144, 2.56, 12.396], [0.24, 0.547, 15.201], [6.534, 4.655, 10.475], [0.523, 9.234, 12.919], [4.895, 7.501, 14.592], [9.581, 4.891, 12.891], [2.931, 4.26, 10.393], [2.112, 8.961, 9.537], [1.626, 4.713, 9.571], [4.184, 5.686, 8.07], [3.644, 9.399, 10.046], [8.884, 2.545, 8.294], [4.571, 6.675, 5.673], [6.017, 2.934, 6.436], [1.333, 4.062, 6.677], [3.013, 3.897, 11.97], [6.851, 5.068, 13.075], [9.612, 4.255, 15.693], [8.079, 0.724, 12.326], [9.097, 10.41, 7.653], [0.273, 4.152, 12.116], [2.568, 8.235, 5.692], [2.737, 2.294, 12.228], [8.727, 3.839, 7.321], [3.557, 8.674, 18.122], [4.443, 4.511, 12.37], [7.56, 3.459, 6.232], [9.028, 7.985, 10.853], [10.188, 4.301, 6.684], [6.098, 2.622, 12.12], [1.618, 2.688, 5.843], [0.97, 7.788, 9.045], [1.55, 6.307, 9.274], [8.138, 0.301, 10.773], [4.386, 8.223, 7.769], [5.908, 9.44, 13.309], [6.209, 0.022, 7.688], [9.545, 0.746, 10.082], [0.701, 8.116, 7.511], [10.209, 9.089, 5.492], [0.306, 4.371, 10.483], [1.365, 1.552, 12.752], [6.171, 10.5, 6.058], [0.667, 1.459, 7.948], [8.36, 6.517, 10.616], [3.28, 9.197, 15.469], [3.687, 9.74, 11.669], [5.818, 1.536, 5.597], [7.659, 10.104, 5.483], [1.819, 3.884, 8.199], [4.148, 8.184, 6.147], [5.887, 1.155, 8.798], [1.2, 8.951, 6.206], [4.926, 4.071, 6.044], [9.696, 1.158, 8.539], [5.078, 9.391, 5.557], [7.314, 0.118, 15.041], [6.0, 4.234, 11.966], [1.77, 10.483, 6.218], [5.759, 2.565, 8.007], [8.026, 7.57, 13.918], [4.013, 2.747, 25.107], [0.012, 9.751, 23.519], [2.082, 6.268, 15.815], [1.202, 4.532, 21.83], [5.152, 9.846, 21.396], [6.679, 7.997, 24.004], [1.74, 4.644, 12.67], [4.015, 6.246, 25.106], [2.87, 0.998, 25.529], [7.232, 2.832, 14.674], [5.312, 7.996, 25.477], [4.285, 7.838, 10.157], [0.015, 6.249, 23.518], [5.263, 9.75, 23.52], [6.526, 0.934, 21.844], [0.06, 4.497, 25.474], [7.789, 2.747, 23.715], [7.791, 6.247, 23.714], [2.255, 4.754, 19.943], [9.189, 0.964, 21.534], [9.542, 1.515, 15.556], [1.181, 8.082, 21.773], [5.289, 6.132, 21.263], [6.366, 4.48, 21.935], [0.929, 9.91, 19.7], [8.119, 4.497, 25.526], [10.196, 6.337, 21.521], [5.26, 2.748, 23.52], [2.871, 7.998, 25.528], [8.857, 9.567, 19.798], [9.138, 4.626, 21.202], [0.01, 2.746, 23.516], [9.264, 2.746, 25.103], [2.868, 4.498, 25.531], [4.881, 5.717, 16.87], [5.31, 4.496, 25.476], [9.267, 9.746, 25.107], [2.707, 6.305, 18.317], [9.264, 6.246, 25.104], [0.063, 0.998, 25.476], [5.29, 2.774, 21.412], [1.428, 4.497, 24.003], [2.541, 9.748, 23.716], [2.436, 0.861, 20.217], [5.263, 6.247, 23.519], [7.228, 6.095, 15.781], [9.103, 7.929, 21.696], [7.949, 9.187, 10.697], [8.121, 0.999, 25.531], [4.015, 9.748, 25.105], [6.678, 0.997, 24.005], [5.956, 8.0, 21.741], [10.201, 9.598, 21.465], [7.84, 0.952, 20.042], [1.516, 2.731, 20.064], [2.538, 2.748, 23.718], [2.542, 6.246, 23.717], [7.76, 1.861, 16.449], [5.311, 0.999, 25.478], [1.427, 0.997, 24.002], [2.253, 7.935, 19.676], [6.039, 10.255, 19.572], [7.79, 9.748, 23.723], [1.429, 7.997, 24.002], [3.992, 1.229, 21.431], [8.12, 7.994, 25.53], [0.062, 7.999, 25.475], [6.677, 4.497, 24.002], [9.14, 2.639, 19.705], [4.881, 10.381, 17.932], [-0.068, 2.741, 21.348], [10.297, 9.782, 14.256], [3.427, 6.586, 20.707], [1.902, 8.443, 13.266], [5.823, 8.734, 16.71], [1.15, 0.958, 21.902], [8.601, 0.755, 18.038], [6.467, 5.832, 19.666], [4.066, 4.134, 20.64], [1.444, 1.296, 14.365], [1.026, 0.092, 12.109], [0.73, 10.404, 16.624], [3.853, 9.169, 13.627], [7.876, 4.354, 19.372], [8.574, 8.816, 16.681], [7.652, 3.564, 17.529], [6.989, 8.284, 15.24], [0.415, 5.752, 17.068], [0.574, 7.96, 18.058], [3.449, 1.026, 18.545], [6.419, 1.124, 13.543], [5.965, 1.158, 16.969], [9.977, 8.266, 12.146], [9.148, 5.584, 18.482], [4.536, 0.851, 14.022], [3.771, 7.114, 16.618], [0.878, 6.289, 19.931], [6.568, 2.642, 19.856], [9.897, 9.583, 17.985], [8.281, 5.013, 14.54], [1.206, 4.339, 18.04], [9.963, 6.73, 15.863], [3.38, 9.428, 20.625]]}, "run_times": ["melt and quench of 2 cells with the learned potential PET-MAD, 64 runs (176 atoms): 2,322 to 5,152 s each on 4 vCPUs (AMD EPYC, Intel Xeon).", "r²SCAN relaxation, 127 runs (176 atoms): 468 to 9,899 s each on 16 vCPUs (AMD EPYC, Intel Xeon).", "HSE06 single point, 4 runs (176 atoms): 691 to 1,403 s each on 16 vCPUs (AMD EPYC, Intel Xeon)."]}